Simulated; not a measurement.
{"material": "LaRh₂ on AlGaN₂(10-10)", "family": "contacts to nitride semiconductors", "design": {"semiconductor": "AlGaN2", "face": "(10-10)", "contact": "LaRh2"}, "name": "LaRh₂ on AlGaN₂(10-10)", "semiconductor": "AlGaN2", "semiconductor_face": "(10-10)", "contact": "LaRh2", "contact_structure": "relaxed from COD 1539384", "contact_space_group": "Fd-3m", "spin": "none, so any magnetic order is left out", "terminating_element": null, "segregated_element": null, "method": "Periodic cells of alternating semiconductor and contact, each with two interfaces and its own orientation of the contact, which takes the strain. The learned potential PET-MAD chose each cell's endings and arrangement. Our DFT code then relaxed all but the semiconductor's middle in r²SCAN (PAW, 480 eV). A barrier joins r²SCAN's Fermi level to the bulk's HSE06 band edges through the electrostatic potential in that middle, with spin–orbit coupling in the valence edge. It is the named face's, and the interface energy is the mean of that face's and the opposite one's. The interface energy is against the bulk semiconductor and the strained contact, whose strain energy is the learned potential's, at the chemical potentials given, which are in the middle of any range that is left free, and against the pure element for any added atoms. That with no reservoir has each cell at the potentials that favour it least, of those that the two crystals allow with the difference between the two mixed elements held as given. A relaxation has settled once its forces are under 0.12 eV/Å and the next step promises under 0.03 eV, or once they are under 0.35 eV/Å and two steps have gained under 0.03 eV.", "check_against_measurements": {"summary": "This method failed its comparison with measurements on such contacts. Against published electron barriers of 13 contacts on GaN and AlN, it was 1.16 eV off (root mean square), though studies of n-type and p-type layers differ by more than that among themselves. Within one study, the difference between two contacts was 1.00 eV off, which is worse than the 0.42 eV of predicting none. AlGaN₂, BN, most compounds and interface energies are unchecked. That comparison came before the search was made to favour stoichiometric faces, and a rerun of most of its cases was still worse than predicting none. The calculated gaps of GaN and AlN are 3.15 and 5.61 eV, against a measured 3.43 (Liu et al., MRS Proceedings) and 6.02 (Physical Review B 82, 075208, 2010). So these values are this method's, and aren't known to be a real contact's.", "properties": {}}, "notes": ["with one cell, the barrier is that of the arrangement found, and another search could give a different one", "this face is nonpolar, but the ordered crystal's two sides differ, so the barrier is one side's, and is rough, as the potential's slope in the semiconductor's middle is followed in a straight line to the face", "every interface is clean and at 0 K; the search lets the outer 3 to 4 Å of each crystal mix, which for a reactive metal can take up most or all of the contact, as that may be only 11 Å thick", "the search is short and can miss the lowest arrangement, and the barriers have no image lowering or band bending", "the k-mesh is shifted to leave out the zone's centre, so states at a band's very edge aren't sampled; a negative barrier means that the Fermi level lies in the band, and its size is rough", "VASP supplied the band edges' small steps from the k-mesh to the true extrema, and the spin–orbit shift", "the two mixed elements' chemical potentials differ as the energies of formation of AlN and GaN do, or as nearly as the contact allows", "in choosing the cells, any more or less N than a stoichiometric face has was priced at whichever end of the semiconductor's range of chemical potentials favours it least", "AlGaN₂ is an ordered crystal, which stands for the alloy with equal parts"], "electron_barrier_eV": 2.55, "hole_barrier_eV": 1.63, "hse06_band_gap_eV": 4.18, "interface_energy_J_per_m2": 0.96, "interface_energy_with_no_reservoir_J_per_m2": 1.62, "values_are": "means over the cells", "cells_without_a_result": 0, "barrier_standard_error_eV": 0.27, "barrier_standard_error_is": "from the 0.27 eV by which such a contact's cells usually scatter", "chemical_potentials_against_the_elements_eV": {"Al": -2.6, "Ga": -0.65, "N": -0.65, "La": -1.1, "Rh": -0.55}, "cells": [{"contact_face": "(111)", "contact_strains_percent": [0.7, -5.8], "area_angstrom2": 48.1, "formula": "Al24Ga26La16N51Rh26", "electron_barrier_eV": 2.55, "hole_barrier_eV": 1.63, "interface_energy_J_per_m2": 0.96, "rough_electron_barrier_at_the_opposite_face_eV": 1.61, "k_mesh": [6, 4, 1], "largest_force_eV_per_angstrom": 0.066, "relaxation_settled": true, "thickest_mixed_layer_angstrom": 0.2, "contact_atoms": 42, "contact_atoms_over_3.6_angstrom_from_the_semiconductors": 30, "structure_from_the_learned_potential": {"lattice_angstrom": [[0.0, 5.098, 0.0], [-9.436, 0.0, 0.0], [0.608, 2.458, 40.277]], "species": ["Rh", "Rh", "Rh", "Rh", "Rh", "Rh", "La", "La", "Rh", "Rh", "La", "Ga", "La", "N", "N", "Ga", "Ga", "N", "Al", "N", "Al", "N", "N", "Al", "N", "N", "N", "Ga", "Ga", "Ga", "Al", "N", "Al", "N", "Al", "N", "Ga", "N", "Ga", "N", "Ga", "N", "Al", "N", "Al", "N", "Al", "N", "Ga", "N", "Ga", "N", "Ga", "N", "Al", "N", "Al", "N", "Al", "N", "Ga", "N", "Ga", "N", "Ga", "N", "Al", "N", "Al", "N", "Al", "N", "Ga", "N", "Ga", "N", "Ga", "N", "Al", "N", "Al", "N", "Al", "N", "Ga", "N", "Ga", "N", "Ga", "N", "Al", "Al", "N", "N", "Al", "N", "N", "Ga", "N", "N", "Ga", "Ga", "Al", "N", "Al", "N", "Al", "N", "N", "Ga", "N", "Ga", "N", "La", "La", "Rh", "Rh", "La", "La", "Rh", "Rh", "Rh", "Rh", "Rh", "Rh", "La", "La", "Rh", "Rh", "La", "La", "Rh", "Rh", "Rh", "Rh", "Rh", "Rh", "La", "La", "Rh", "Rh", "La", "La"], "cartesian_positions_angstrom": [[-1.656, 1.618, -15.273], [-1.654, 4.16, -15.262], [-6.371, 4.12, -15.182], [-8.733, 0.298, -15.142], [-6.355, 1.566, -15.102], [-3.988, 2.867, -15.057], [-8.826, 2.81, -13.562], [-3.638, 0.237, -13.079], [-0.981, 0.392, -12.966], [-5.506, 2.875, -12.886], [-6.548, 0.204, -12.035], [-9.311, 4.692, -11.006], [-2.172, 2.56, -10.794], [-1.643, 0.172, -10.608], [-4.649, 0.714, -10.526], [-5.162, 2.55, -10.511], [-7.964, 2.606, -10.406], [-7.98, 0.715, -10.231], [-4.697, 0.062, -8.754], [-4.712, 3.245, -8.745], [-1.581, 5.049, -8.647], [-1.585, 3.16, -8.617], [-7.855, 3.253, -8.584], [-7.849, 5.147, -8.503], [-3.146, 0.576, -7.763], [-6.242, 0.608, -7.713], [-0.036, 0.57, -7.69], [-0.021, 2.526, -7.703], [-6.266, 2.565, -7.707], [-3.168, 2.533, -7.713], [-6.275, 0.019, -5.892], [-6.283, 3.223, -5.909], [-3.147, 0.013, -5.915], [-3.157, 3.211, -5.921], [-9.446, 0.0, -5.878], [-9.435, 3.207, -5.901], [-7.864, 2.55, -4.994], [-7.864, 0.584, -4.994], [-4.718, 2.55, -4.994], [-4.718, 0.584, -4.994], [-1.573, 2.55, -4.994], [-1.573, 0.584, -4.994], [-4.718, 0.012, -3.178], [-4.718, 3.217, -3.178], [-1.573, 0.012, -3.178], [-1.573, 3.217, -3.178], [-7.864, 0.012, -3.178], [-7.864, 3.217, -3.178], [-6.291, 2.55, -2.27], [-6.291, 0.584, -2.27], [-3.145, 2.55, -2.27], [-3.145, 0.584, -2.27], [-9.436, 2.55, -2.27], [-9.436, 0.584, -2.27], [-3.145, 0.012, -0.454], [-3.145, 3.217, -0.454], [-9.436, 0.012, -0.454], [-9.436, 3.217, -0.454], [-6.291, 0.012, -0.454], [-6.291, 3.217, -0.454], [-4.718, 2.55, 0.454], [-4.718, 0.584, 0.454], [-1.573, 2.55, 0.454], [-1.573, 0.584, 0.454], [-7.864, 2.55, 0.454], [-7.864, 0.584, 0.454], [-1.573, 0.012, 2.27], [-1.573, 3.217, 2.27], [-7.864, 0.012, 2.27], [-7.864, 3.217, 2.27], [-4.718, 0.012, 2.27], [-4.718, 3.217, 2.27], [-3.145, 2.55, 3.178], [-3.145, 0.584, 3.178], [-9.436, 2.55, 3.178], [-9.436, 0.584, 3.178], [-6.291, 2.55, 3.178], [-6.291, 0.584, 3.178], [-9.436, 0.012, 4.994], [-9.436, 3.217, 4.994], [-6.291, 0.012, 4.994], [-6.291, 3.217, 4.994], [-3.145, 0.012, 4.994], [-3.145, 3.217, 4.994], [-1.578, 2.55, 5.889], [-1.582, 0.59, 5.887], [-7.859, 2.551, 5.893], [-7.859, 0.589, 5.894], [-4.715, 2.557, 5.923], [-4.715, 0.586, 5.915], [-1.6, 5.113, 7.691], [-7.848, 5.118, 7.708], [-1.595, 3.221, 7.695], [-7.849, 3.223, 7.703], [-4.708, 5.113, 7.736], [-4.706, 3.214, 7.764], [-0.023, 0.61, 8.538], [-0.008, 2.566, 8.565], [-6.269, 0.594, 8.632], [-3.146, 0.592, 8.67], [-6.295, 2.554, 8.655], [-3.124, 2.557, 8.68], [-0.056, 5.139, 10.314], [-0.02, 3.266, 10.359], [-6.302, 5.12, 10.454], [-6.391, 3.234, 10.466], [-3.098, 5.11, 10.487], [-2.997, 3.22, 10.497], [-7.917, 0.651, 11.145], [-7.972, 2.569, 11.318], [-1.529, 0.588, 11.402], [-1.435, 2.568, 11.469], [-4.711, 0.335, 11.528], [-4.691, 2.795, 11.985], [-8.56, 0.178, 13.318], [-5.283, 0.222, 13.681], [-0.375, 2.804, 13.793], [-2.387, 0.258, 13.822], [-6.71, 2.734, 14.621], [-2.078, 2.766, 15.842], [-4.41, 4.031, 15.952], [-6.775, 0.206, 16.066], [-9.153, 1.483, 16.096], [-4.404, 1.476, 16.017], [-9.158, 4.028, 16.176], [-2.063, 0.214, 17.434], [-6.754, 2.769, 17.868], [-8.262, 0.234, 18.349], [-3.589, 2.776, 18.252], [-0.479, 2.764, 18.856], [-5.034, 0.221, 18.915], [-7.445, 4.052, 20.595], [-2.737, 1.502, 20.52], [-7.442, 1.502, 20.612], [-2.735, 4.051, 20.548], [-0.385, 0.227, 20.537], [-5.078, 2.777, 20.612], [-0.408, 2.781, 22.201], [-5.012, 0.235, 22.288], [-6.602, 2.781, 22.864], [-1.929, 0.249, 22.81], [-8.133, 0.224, 23.382], [-3.44, 2.791, 23.623]]}, "structure_relaxed_in_r2scan": {"lattice_angstrom": [[0.0, 5.098, 0.0], [-9.436, 0.0, 0.0], [0.612, 2.446, 40.251]], "species": ["Rh", "Rh", "Rh", "Rh", "Rh", "Rh", "La", "La", "Rh", "Rh", "La", "Ga", "La", "N", "N", "Ga", "Ga", "N", "Al", "N", "Al", "N", "N", "Al", "N", "N", "N", "Ga", "Ga", "Ga", "Al", "N", "Al", "N", "Al", "N", "Ga", "N", "Ga", "N", "Ga", "N", "Al", "N", "Al", "N", "Al", "N", "Ga", "N", "Ga", "N", "Ga", "N", "Al", "N", "Al", "N", "Al", "N", "Ga", "N", "Ga", "N", "Ga", "N", "Al", "N", "Al", "N", "Al", "N", "Ga", "N", "Ga", "N", "Ga", "N", "Al", "N", "Al", "N", "Al", "N", "Ga", "N", "Ga", "N", "Ga", "N", "Al", "Al", "N", "N", "Al", "N", "N", "Ga", "N", "N", "Ga", "Ga", "Al", "N", "Al", "N", "Al", "N", "N", "Ga", "N", "Ga", "N", "La", "La", "Rh", "Rh", "La", "La", "Rh", "Rh", "Rh", "Rh", "Rh", "Rh", "La", "La", "Rh", "Rh", "La", "La", "Rh", "Rh", "Rh", "Rh", "Rh", "Rh", "La", "La", "Rh", "Rh", "La", "La"], "cartesian_positions_angstrom": [[-1.592, 1.585, -15.31], [-1.634, 4.132, -15.18], [-6.305, 4.087, -15.2], [-8.691, 0.268, -15.138], [-6.325, 1.548, -15.067], [-3.933, 2.846, -14.946], [-8.749, 2.843, -13.612], [-3.564, 0.235, -12.997], [-0.921, 0.437, -12.99], [-5.512, 2.892, -12.876], [-6.522, 0.232, -12.052], [-9.308, 4.741, -11.017], [-2.11, 2.591, -10.819], [-1.639, 0.2, -10.577], [-4.678, 0.713, -10.505], [-5.146, 2.564, -10.509], [-7.914, 2.638, -10.42], [-7.964, 0.728, -10.24], [-4.705, 0.061, -8.744], [-4.718, 3.247, -8.726], [-1.59, 5.051, -8.643], [-1.591, 3.16, -8.622], [-7.862, 3.259, -8.58], [-7.854, 5.153, -8.514], [-3.151, 0.576, -7.749], [-6.251, 0.615, -7.705], [-0.038, 0.574, -7.689], [-0.022, 2.531, -7.712], [-6.271, 2.57, -7.715], [-3.176, 2.532, -7.721], [-6.277, 0.02, -5.896], [-6.284, 3.223, -5.907], [-3.149, 0.01, -5.916], [-3.155, 3.209, -5.92], [-9.447, 0.002, -5.883], [-9.436, 3.208, -5.901], [-7.864, 2.55, -4.994], [-7.864, 0.584, -4.994], [-4.718, 2.55, -4.994], [-4.718, 0.584, -4.994], [-1.573, 2.55, -4.994], [-1.573, 0.584, -4.994], [-4.718, 0.012, -3.178], [-4.718, 3.217, -3.178], [-1.573, 0.012, -3.178], [-1.573, 3.217, -3.178], [-7.864, 0.012, -3.178], [-7.864, 3.217, -3.178], [-6.291, 2.55, -2.27], [-6.291, 0.584, -2.27], [-3.145, 2.55, -2.27], [-3.145, 0.584, -2.27], [-9.436, 2.55, -2.27], [-9.436, 0.584, -2.27], [-3.145, 0.012, -0.454], [-3.145, 3.217, -0.454], [-9.436, 0.012, -0.454], [-9.436, 3.217, -0.454], [-6.291, 0.012, -0.454], [-6.291, 3.217, -0.454], [-4.718, 2.55, 0.454], [-4.718, 0.584, 0.454], [-1.573, 2.55, 0.454], [-1.573, 0.584, 0.454], [-7.864, 2.55, 0.454], [-7.864, 0.584, 0.454], [-1.573, 0.012, 2.27], [-1.573, 3.217, 2.27], [-7.864, 0.012, 2.27], [-7.864, 3.217, 2.27], [-4.718, 0.012, 2.27], [-4.718, 3.217, 2.27], [-3.145, 2.55, 3.178], [-3.145, 0.584, 3.178], [-9.436, 2.55, 3.178], [-9.436, 0.584, 3.178], [-6.291, 2.55, 3.178], [-6.291, 0.584, 3.178], [-9.436, 0.012, 4.994], [-9.436, 3.217, 4.994], [-6.291, 0.012, 4.994], [-6.291, 3.217, 4.994], [-3.145, 0.012, 4.994], [-3.145, 3.217, 4.994], [-1.578, 2.549, 5.892], [-1.581, 0.591, 5.885], [-7.86, 2.55, 5.897], [-7.86, 0.59, 5.892], [-4.717, 2.556, 5.925], [-4.716, 0.588, 5.908], [-1.597, 5.11, 7.693], [-7.858, 5.113, 7.71], [-1.595, 3.22, 7.693], [-7.855, 3.219, 7.701], [-4.719, 5.113, 7.73], [-4.714, 3.216, 7.76], [-0.026, 0.603, 8.55], [-0.01, 2.556, 8.571], [-6.279, 0.592, 8.625], [-3.154, 0.594, 8.65], [-6.306, 2.551, 8.66], [-3.128, 2.556, 8.67], [-0.061, 5.132, 10.344], [-0.023, 3.256, 10.351], [-6.316, 5.122, 10.449], [-6.396, 3.233, 10.462], [-3.119, 5.122, 10.464], [-3.002, 3.232, 10.481], [-7.923, 0.642, 11.166], [-7.982, 2.584, 11.374], [-1.563, 0.598, 11.383], [-1.428, 2.572, 11.469], [-4.722, 0.359, 11.503], [-4.682, 2.807, 11.964], [-8.393, 0.206, 13.389], [-5.251, 0.247, 13.679], [-0.344, 2.824, 13.8], [-2.327, 0.294, 13.77], [-6.649, 2.762, 14.701], [-2.071, 2.784, 15.774], [-4.373, 4.051, 15.948], [-6.742, 0.214, 16.132], [-9.15, 1.506, 16.111], [-4.376, 1.492, 16.008], [-9.158, 4.038, 16.17], [-2.064, 0.227, 17.442], [-6.741, 2.776, 17.911], [-8.284, 0.246, 18.358], [-3.578, 2.788, 18.247], [-0.484, 2.78, 18.867], [-5.055, 0.229, 18.914], [-7.425, 4.046, 20.575], [-2.716, 1.495, 20.51], [-7.444, 1.493, 20.627], [-2.73, 4.044, 20.573], [-0.379, 0.215, 20.571], [-5.067, 2.764, 20.584], [-0.37, 2.766, 22.201], [-4.983, 0.21, 22.279], [-6.558, 2.766, 22.863], [-1.943, 0.258, 22.836], [-8.117, 0.201, 23.335], [-3.423, 2.764, 23.631]]}}], "notes_on_the_results": {"notes": ["the search could add or remove atoms at the chemical potentials given, as if from a reservoir, and the interface energy includes what that gained; had the two crystals been their only source, with pure elements left over or the alloy's proportions shifted, the same cells would give 1.62 J/m², or less if those elements reacted in turn"]}, "run_times": ["structure search with the learned potential PET-MAD (143 atoms): 836 s on 16 vCPUs (AMD EPYC).", "r²SCAN relaxation in our DFT code (143 atoms): 280 s on 16 vCPUs (Intel Xeon).", "r²SCAN single point in our DFT code (143 atoms): 965 s on 16 vCPUs (AMD EPYC)."]}